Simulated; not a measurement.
{"formula": "Ba2MnV2O8(OH)", "space_group": "P2_1/m", "property": "electronic permittivity and Born charges", "method": {"name": "HSE06 perturbation theory, with the ions held, on the structure from r²SCAN+U (U = 1.7 eV on Mn and 1 eV on V), in its magnetic order", "program": "dft", "known_error": "In our tests of HSE06 on 15 magnetic insulators, beside four in which it gave no value or didn't finish, the electronic permittivity was typically 6% from the measured one, and no crystal's mean error was much over 10%, except in two compounds of Eu, whose values were 20 and 51% too high, but no tested crystal was molecular or hydrogen-bonded."}, "notes": ["The indices and the reflectance, at normal incidence, hold well below the gap and above the vibrations, and the polarisability is by Clausius and Mossotti's relation. A single permittivity is a mean over directions, and the single index and the reflectance follow from the mean electronic permittivity. The principal indices are listed lowest first, and the birefringence is their spread.", "Tensors have x along a and y in the plane of a and b, and a Born tensor is that of the atom at its site's listed position, with a row for each direction of the field. An element's sites are numbered in the structure's order.", "The structure's stability wasn't tested in HSE06.", "The remaining notes are on the crystal's structure and ground state.", "In our tests on oxides, the gap in r²SCAN with a U missed measured ones by 0.5 eV on average, and was about as often too wide as too narrow.", "r²SCAN+U can choose the wrong magnetic order, or give one to a crystal that really has none."], "caution": "Some of these results are doubtful; see the notes after them.", "values": {"electronic_permittivity": 3.72, "refractive_index": 1.93, "principal_refractive_indices": [1.895, 1.905, 1.983], "birefringence": 0.089, "reflectance_below_the_gap": 0.1, "electronic_polarisability_Å3_per_formula_unit": 23.3, "electronic_permittivity_tensor": [[3.63, 0, -0.11], [0, 3.63, 0], [-0.11, 0, 3.89]], "born_charges_e": [{"site": "Ba1", "mean": 2.82, "tensor": [[2.63, 0, -0.06], [0, 2.86, 0], [0.08, 0, 2.96]]}, {"site": "Ba2", "mean": 3.03, "tensor": [[3.03, 0, -0.05], [0, 2.78, 0], [-0.22, 0, 3.29]]}, {"site": "Mn", "mean": 3.52, "tensor": [[3.07, 0.38, -0.3], [-0.87, 3.62, 0.93], [-0.41, 0.58, 3.88]]}, {"site": "V1", "mean": 3.92, "tensor": [[3.59, 0, -0.41], [0, 3.84, 0], [-0.07, 0, 4.33]]}, {"site": "V2", "mean": 3.71, "tensor": [[3.81, 0, 0.2], [0, 3.45, 0], [0.11, 0, 3.86]]}, {"site": "O1", "mean": -2.18, "tensor": [[-3.21, 0, -1.18], [0, -1.39, 0], [-1.15, 0, -1.96]]}, {"site": "O2", "mean": -1.82, "tensor": [[-2.17, 0, -0.92], [0, -1.07, 0], [-1.19, 0, -2.21]]}, {"site": "O3", "mean": -1.85, "tensor": [[-2.83, 0, 1.16], [0, -0.87, 0], [1.01, 0, -1.85]]}, {"site": "O4", "mean": -1.76, "tensor": [[-2.05, 0, 0.01], [0, -2.16, 0], [0.04, 0, -1.07]]}, {"site": "O5", "mean": -1.83, "tensor": [[-2.64, 0, 1.22], [0, -0.86, 0], [1.37, 0, -2.0]]}, {"site": "O6", "mean": -2.17, "tensor": [[-1.19, -0.02, 0.44], [0.09, -2.48, -1.28], [0.38, -1.28, -2.84]]}, {"site": "O7", "mean": -2.01, "tensor": [[-1.32, -0.15, -0.01], [-0.06, -2.71, -1.07], [0.05, -1.16, -2.01]]}, {"site": "H", "mean": 0.81, "tensor": [[1.77, 0, -0.54], [0, 0.2, 0], [-0.43, 0, 0.46]]}]}, "structure": {"cell": {"a": 7.884, "b": 6.213, "c": 9.057, "beta": 112.2}, "sites": [["Ba", "2e", 0.2661, 0.25, 0.7584], ["Ba", "2e", 0.6764, 0.25, 0.5895], ["Mn", "2a", 0, 0, 0], ["V", "2e", 0.0489, 0.25, 0.3311], ["V", "2e", 0.4487, 0.25, 0.1736], ["O", "2e", 0.2142, 0.25, 0.0504], ["O", "2e", 0.2686, 0.25, 0.4528], ["O", "2e", 0.5699, 0.25, 0.054], ["O", "2e", 0.8368, 0.25, 0.9389], ["O", "2e", 0.9273, 0.25, 0.4469], ["O", "4f", 0.0059, 0.0132, 0.2145], ["O", "4f", 0.4947, 0.5307, 0.7048], ["H", "2e", 0.7422, 0.25, 0.9877]], "relaxed_in": "r²SCAN+U (U = 1.7 eV on Mn and 1 eV on V)", "starting_structure": "a measured one from the Crystallography Open Database"}, "ground_state": {"method": "r²SCAN+U", "program": "dft", "energy_above_hull_meV_per_atom": 0, "magnetic_order": "ferromagnetic", "kind_of_order_is_decided_in_this_method": false}, "notes_on_the_results": {"notes": ["Where the gap without exact exchange is narrow or closed, as it is here, HSE06's electronic permittivity can be far off.", "The remaining notes are on the crystal's structure and ground state.", "The magnetic order is undecided, since the lowest states are too close to rank with confidence."]}, "run_times": {"this_property": ["HSE06 single point (30 atoms, 24 k-points, spin-polarised): 10 min on 16 vCPUs (Intel Xeon).", "HSE06 DFPT permittivity and Born charges with their ground state (30 atoms, 24 k-points, further k-points of its own for the field's response, spin-polarised): 24 min on 32 vCPUs (Intel Xeon).", "Together these used 15 vCPU-hours."]}}